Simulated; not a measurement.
{"formula": "Ra2UO4", "space_group": "Pbam", "property": "altermagnetism and spin splitting", "method": {"name": "r²SCAN+U (U = 1 eV on uranium)", "program": "dft", "known_error": "Its classing of a given order agreed with a second analysis for all 137 antiferromagnets in our tests, so it is as sure as the calculated order and structure."}, "notes": ["These values belong to the calculated collinear order, which may well not be the real one, and another order would have others.", "The values leave out spin–orbit coupling.", "The remaining notes are on the crystal's structure and ground state.", "Nearly all the compounds of Ra from which the hull is built are copies of like elements' compounds, so a missing competing phase is likelier than usual.", "The moments on uranium are the spins alone, without the orbital moment, which opposes the spin and is usually as large or larger. The real moments on uranium, and their order, may be quite different, or they may vanish.", "In our tests on UO₂, CeO₂ and CeF₃, the gap in r²SCAN+U was about 1 to 3 eV too narrow (against the measured gaps in Chen and Kaltsoyannis, J. Phys. Chem. C 126, 11426, 2022; Lukens et al., Chemical Science, 2023; and Itoh et al., Journal of Luminescence, 2009).", "With spin–orbit coupling a gap in r²SCAN+U is usually too narrow, so it needn't be nearer the real one than the gap without.", "r²SCAN+U can choose the wrong magnetic order, or give one to a crystal that really has none."], "caution": "The crystal's structure or ground state is in some doubt; see the notes after the results.", "structure": {"cell": {"a": 6.663, "b": 11.097, "c": 3.754}, "sites": [["Ra", "4g", 0.0584, 0.3232, 0], ["U", "2b", 0, 0, 0.5], ["O", "4g", 0.2036, 0.048, 0], ["O", "4h", 0.1333, 0.8207, 0.5]], "relaxed_in": "r²SCAN+U (U = 1 eV on uranium)", "starting_structure": "a guess, made by putting other elements into another crystal's structure, with its cell estimated from like compounds, by learned potentials and a fit to DFT's volumes"}, "values": {"is_altermagnet": false, "largest_spin_moment_within_a_sphere_μB": 1.62, "best_other_order_less_best_altermagnet_meV_per_magnetic_atom": -0.5}, "ground_state": {"method": "r²SCAN+U", "program": "dft", "energy_above_hull_meV_per_atom": 6, "magnetic_order": "antiferromagnetic", "kind_of_order_is_decided_in_this_method": false}, "notes_on_the_results": {"notes": ["In the calculated order, spins are parallel out to 3.75 Å, and opposed in half of the U–U pairs at 6.47 Å and in all at 6.66 Å. The real crystal's pattern can be another.", "It isn't an altermagnet, since a translation takes one spin's atoms to the other's, which makes the two spins' bands the same at every k-point. Of the orders that were searched, the best altermagnet lies within 1 meV per U of it, which is too close to rank. The two oppose about the same shares of the near pairs of spins, so a list of orders by those shares may show them as one.", "The remaining notes are on the crystal's structure and ground state.", "The magnetic order is undecided, since the lowest states are too close to rank with confidence.", "The gap depends on the order: in r²SCAN+U and on the same k-points, another state, with a net moment of 2.0 μB per formula unit, has a gap that is 0.06 eV narrower.", "The ground state's band edges weren't searched for again with spin–orbit coupling, so its gap with that may be too wide."]}}